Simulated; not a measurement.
{"reaction": "[Ag(C₂H₇NO)(H₂O)]⁺ + C₂H₇NO ⇌ [Ag(C₂H₇NO)₂]⁺ + H₂O", "what": "Binding of C₂H₇NO, to give Ag(I) with 2 × ethanolamine, at a net charge of +1", "ligand": {"name": "ethanolamine", "as_a_neutral_molecule": "C₂H₇NO", "SMILES_without_its_movable_protons,_and_with_its_donors_numbered": "[NH2:1]CC[O-:2]"}, "about": "An equilibrium in water at 25 °C and infinite dilution, of the sort that decides what wet etches, cleans and polishes dissolve and keep in solution. A complex here has one central atom, and is given in its lowest form found, with whatever number of bound waters that has. Ions and ligands are crossed to fill series, so many of these species would really precipitate, polymerise or react further, or form too slowly to be seen, and none of that is considered.", "series": ["Binding of C₂H₇NO, to give M(I) with 2 × ethanolamine, at a net charge of +1", "Binding of L, with a charge of 0, to give Ag(I) with 2 × L, at a net charge of +1", "Binding of C₂H₇NO, to give Ag(I) with n × ethanolamine, at a net charge of +1"], "method": {"solvent": "There are two models of the water, both inside a continuum. The fuller one gives each solute 12 explicit outer waters, beyond any that are bound to its centre. The other has no outer waters. The continuum has no hydrogen bonds, and hydrates small or highly charged ions too weakly, so without outer waters a reaction that neutralises charge is often too favourable by many powers of ten.", "structures": "The learned potential OrbMol-v2, with a cheap continuum and corrections from DFT, searched the number of bound waters, the donors, the protons' places, the shape and the conformation. The lowest forms were then relaxed in B3LYP-D4 by PySCF, in C-PCM water with SMD's radii, with def2-SVP on H to F, def2-TZVP on heavier atoms (less the main groups' f functions), and diffuse functions on N, chalcogens and halogens. They were ranked by their free energy in ωB97M-V, the main method, less 8 kJ/mol for each bound water, which is our estimate of its gain from outer waters. The lowest was given outer waters, as were any close second and any likely form with one or two more bound waters, which may last only among outer ones. The lowest of those was then taken, by that method and the potential's vibrations, or by DFT's own where those were in doubt. It's used in every method. The model with no outer waters uses the form from which that cluster was begun, which needn't be its own lowest. Except under its clusters, a species is described below as it is with no outer waters.", "outer_waters": "The learned potential searched about 250 arrangements of the outer waters on that form, and B3LYP-D4 relaxed the whole of the likeliest cluster in which the solute keeps its protons and ligands. Its vibrations are from one-sided differences of DFT's forces, less the potential's estimate of their anharmonic error. A solute X has the chemical potential of X(H₂O)₁₂, less that of (H₂O)₁₂ at a twelfth of the liquid's concentration. One minimum so stands for the liquid's many arrangements. Bound waters may come off as it relaxes, which leaves more than 12 outer ones, and those further ones are subtracted at water's own chemical potential. The solute's conformation isn't searched again among the waters, so it may keep an inner hydrogen bond that they would really open. A free ligand, or an ion with only water's ligands, usually has the mean of two or three independent searches. Any CCSD(T) value with outer waters is ωB97M-V's, plus what CCSD(T) changes in the reaction without them, in which each proton is for this counted as H₃O⁺ less H₂O. There is none if a species has another form among the waters.", "free_energies": "All methods share the terms for nuclear motion: a rigid rotor with B3LYP-D4's unscaled harmonic vibrations, from differences of its forces, with Grimme's free-rotor entropy for modes under about 100 cm⁻¹. Small imaginary wavenumbers, which waters' nearly free turns often give, count as real. The terms include the spin's multiplicity and the symmetry number, which for a complex and its clusters is that of its donors on the nearest ideal polyhedron, halved if it's chiral and its ligand isn't. A linear complex has the whole molecule's, if that is larger. Other forms, conformers and orbital degeneracy aren't counted. Solutes are at 1 mol/L, and water is the pure liquid.", "energies": "Final energies are single points by PySCF, in the def2-TZVPD basis with density fitting, in SMD's continuum of water at 25 °C, with SMD18's radii for Br and I and at least 2 Å for each metal. Elements past Kr have def2's scalar-relativistic core potentials, and there is no other relativity, no spin–orbit coupling and no counterpoise correction. The second continuum is C-PCM, with 1.2 times the van der Waals radii (1.32 Å for H, and at least 2.4 Å for metals) and no surface tensions. The values in a vacuum are on the same structures. There most ions with two or more negative charges don't bind their last electrons, which only the basis holds in. CCSD(T) is a composite estimate of its basis limit in a vacuum, with ωB97M-V's solvation energy added: Hartree–Fock in quadruple zeta, MP2's correlation extrapolated from triple and quadruple zeta (both by PySCF), and Psi4's DLPNO-CCSD(T) less its local MP2 in triple zeta, with its normal cut-offs, but for a tight one on pairs and looser ones on triples. The bases are jun-cc-pV(n+d)Z for H, B to F and Al to Cl, cc-pwCVnZ for the d block, and aug-cc-pwCVnZ less its highest diffuse shell for the heavier p block, with core potentials from Cu on. The d block's outer cores and the heavier p block's d shells are correlated, and other cores are frozen. On 14 small reactions of ours, the local approximation was 0.014 eV (0.6% of their mean size) from canonical CCSD(T) on average, and at most 0.04 eV (3%), and bound every complex a little too weakly.", "water": "With outer waters, a water molecule's chemical potential is the step from (H₂O)₁₂ to (H₂O)₁₃, by the means of about 16 searches of each. Without them, it's that of one molecule in the continuum, at 55.34 mol/L.", "properties": "Charges, spins and Wiberg's bond orders are of ωB97M-V's orbitals in SMD, in intrinsic atomic orbitals that are built on the free atoms' Hartree–Fock orbitals. The frontier levels are that calculation's too, where the lowest empty one is often a diffuse state, and the dipole is about the centre of mass.", "tests": "Of 464 species that were searched again with twice the starts, 13 came out over 14 kJ/mol lower with outer waters, which is 2.5 powers of ten in a constant, and 13 as much higher. The largest fall was 25 kJ/mol. Of 925 searches of outer waters on ions that had several, 1 ended over 25 kJ/mol above their middle one, or the lower of two. Such a stray is left out, but wouldn't be noticed in a complex with a ligand, which nearly always has only one. In 189 reactions with no outer waters, ωB97M-V/def2-QZVPPD was 2.9 kJ/mol from the main method on average (4.2% of their free energies' mean size). In 189 reactions with no outer waters, ωB97M-V by Psi4 was 0.9 kJ/mol from the main method on average (1.3% of their free energies' mean size).", "runs": "The runs below include those on rival forms, whose warnings needn't apply to the forms that are used."}, "results": [{"model": "with 12 outer waters", "equation": "[Ag(C₂H₇NO)(H₂O)]⁺ + C₂H₇NO ⇌ [Ag(C₂H₇NO)₂]⁺ + H₂O", "known_error": "Against 553 binding constants that were measured, or follow from measured constants, ωB97M-V's values with 12 outer waters were 2.5 powers of ten off on average (50% of their mean size), with a mean error of +1.8. The other methods' average misses were: PBE0-D3(BJ) 3.3, r²SCAN-D4 2.9, CCSD(T) 2.5 (on 131). Between like-charged cases that differ only in the ion or the ligand, the 2741 changes were off by 67% of their measured mean size, and 92% of the 1754 of a power of ten or more had the right sign. Within one oxidation state, the 2708 changes were off by 67% of their measured mean size, and 92% of the 1736 of a power of ten or more had the right sign. The check of ωB97M-V, whose marks were 2 powers of ten, 50% and 85%, was missed. For the 172 with a ligand that we class, like this one, as binding by two donors, the mean error was +2.3, with a standard deviation of 1.8. For the 8 with this case's charges, the mean error was +0.3, with a standard deviation of 1.5. For the 23 with this ion, the mean error was +0.3, with a standard deviation of 2.7. Too few have this ligand to give an error for those.", "scatter": "Independent searches of one solute's outer waters scatter by about 6 kJ/mol, which here is a standard deviation of about 1.5 in the value.", "log₁₀ K of binding": {"ωB97M-V": 3.9, "PBE0-D3(BJ)": 4.1, "r²SCAN-D4": 3.0}, "agreement": "The 3 methods agree in sign, and span 1.1, or 28% of ωB97M-V's value. They share the structures and the model of the water, whose errors aren't in that spread."}, {"model": "with no outer waters", "equation": "[Ag(C₂H₇NO)(H₂O)]⁺ + C₂H₇NO ⇌ [Ag(C₂H₇NO)₂]⁺ + H₂O", "known_error": "Against 553 binding constants that were measured, or follow from measured constants, ωB97M-V's values with no outer waters were 9.3 powers of ten off on average (185% of their mean size), with a mean error of +9.3. The other methods' average misses were: PBE0-D3(BJ) 10.0, r²SCAN-D4 10.1, LC-ωPBE-D3(BJ) 10.4, CCSD(T) 9.1 (on 188). Between like-charged cases that differ only in the ion or the ligand, the 2741 changes were off by 121% of their measured mean size, and 93% of the 1754 of a power of ten or more had the right sign. Within one oxidation state, the 2708 changes were off by 120% of their measured mean size, and 93% of the 1736 of a power of ten or more had the right sign. The check of ωB97M-V, whose marks were 2 powers of ten, 50% and 85%, was missed. For the 172 with a ligand that we class, like this one, as binding by two donors, the mean error was +9.8, with a standard deviation of 4.6. For the 8 with this case's charges, the mean error was +3.2, with a standard deviation of 1.3. For the 23 with this ion, the mean error was +4.9, with a standard deviation of 3.1. Too few have this ligand to give an error for those.", "log₁₀ K of binding": {"ωB97M-V": 5.4, "PBE0-D3(BJ)": 6.8, "r²SCAN-D4": 7.1, "LC-ωPBE-D3(BJ)": 6.4, "CCSD(T)": 6.5}, "agreement": "The 5 methods agree in sign, and span 1.7, or 31% of ωB97M-V's value. They share the structures and the model of the water, whose errors aren't in that spread.", "in_another_continuum": {"ωB97M-V in C-PCM": 6.6}}], "free_energy's_parts_kJ_per_mol": {"ωB97M-V energy in a vacuum": -74.0, "ωB97M-V SMD solvation": 11.0, "B3LYP-D4 nuclear motion, with spin and symmetry": 31.9, "total with no outer waters": -31.1, "ωB97M-V change to the model with outer waters": 8.9, "total with 12 outer waters": -22.2}, "species": [{"species": "[Ag(C₂H₇NO)(H₂O)]⁺", "spin": "singlet", "coordination_number": 3, "shape": "distorted T-shaped", "opposite_each_other": ["H₂O and amine N of C₂H₇NO"], "bonds_to_the_centre": [{"donor": "amine N of C₂H₇NO", "B3LYP-D4_lengths_Å": [2.171], "ωB97M-V_bond_orders": [0.28]}, {"donor": "alcohol OH of C₂H₇NO", "B3LYP-D4_lengths_Å": [2.736], "ωB97M-V_bond_orders": [0.04]}, {"donor": "H₂O", "B3LYP-D4_lengths_Å": [2.201], "ωB97M-V_bond_orders": [0.17]}], "ωB97M-V_charges_e": {"Ag": 0.71, "C₂H₇NO": 0.19, "H₂O": 0.1}, "the_ligands'_movable_protons_are_on": {"alcohol O, bound to the centre": 1}, "most_positive_proton": {"on": "O", "ωB97M-V_charge_e": 0.437, "B3LYP-D4_bond_length_Å": 0.972}, "ωB97M-V_levels_eV": {"highest filled": -9.568, "lowest empty": 0.45}, "ωB97M-V_dipole_D": 1.2, "ωB97M-V_SMD_solvation_energy_kJ_per_mol": -253.5, "CCSD_T1_diagnostic": 0.0113, "B3LYP-D4_zero_point_energy_kJ_per_mol": 326.1, "symmetry_number": 1, "searched": {"relaxations by the learned potential": 352, "constitutions ranked by DFT": 32, "forms that DFT began to relax": 13}, "other_forms": [{"form": "[Ag(C₂H₇NO)(H₂O)₂]⁺", "spin": "singlet", "shape": "T-shaped", "donors": {"amine N of C₂H₇NO": 1, "H₂O": 2}, "the_ligands'_movable_protons_are_on": {"alcohol O": 1}, "free_energy_above_it_with_no_outer_waters_kJ_per_mol": {"ωB97M-V": 9.5, "PBE0-D3(BJ)": 7.6, "r²SCAN-D4": 6.0, "LC-ωPBE-D3(BJ)": 11.5}}, {"form": "[Ag(C₂H₇NO)(H₂O)]⁺", "spin": "singlet", "shape": "linear", "donors": {"amine N of C₂H₇NO": 1, "H₂O": 1}, "the_ligands'_movable_protons_are_on": {"alcohol O": 1}, "free_energy_above_it_with_no_outer_waters_kJ_per_mol": {"ωB97M-V": 3.1, "PBE0-D3(BJ)": 0.8, "r²SCAN-D4": 2.5, "LC-ωPBE-D3(BJ)": 2.0}}], "forms_compared_with_outer_waters": {"about": "Each is from its own search, and as DFT left it. Their free energies are by ωB97M-V and the learned potential's vibrations, and are unsure by about 10 kJ/mol. ", "forms": [{"form": "[Ag(C₂H₇NO)(H₂O)]⁺", "spin": "singlet", "shape": "linear", "donors": {"amine N of C₂H₇NO": 1, "H₂O": 1}, "the_ligands'_movable_protons_are_on": {"alcohol O": 1}, "free_energy_kJ_per_mol": 0}, {"form": "[Ag(C₂H₇NO)(H₂O)₂]⁺", "spin": "singlet", "shape": "T-shaped", "donors": {"amine N of C₂H₇NO": 1, "H₂O": 2}, "the_ligands'_movable_protons_are_on": {"alcohol O": 1}, "free_energy_kJ_per_mol": 15}]}, "its_clusters_with_outer_waters": [{"its_form_in_this_cluster": {"form": "[Ag(C₂H₇NO)(H₂O)]⁺", "spin": "singlet", "shape": "linear", "donors": {"amine N of C₂H₇NO": 1, "H₂O": 1}, "the_ligands'_movable_protons_are_on": {"alcohol O": 1}}, "hydrogen_bonds_given_to_the_outer_waters": 5, "hydrogen_bonds_taken_from_them": 2, "ωB97M-V_charge_on_them_e": 0.21, "B3LYP-D4_bonds_to_the_centre_Å": {"amine N of C₂H₇NO": [2.144], "H₂O": [2.18]}, "ωB97M-V_chemical_potential_less_that_with_no_outer_waters_kJ_per_mol": -2.8}]}, {"species": "C₂H₇NO", "spin": "singlet", "the_ligands'_movable_protons_are_on": {"alcohol O": 1}, "most_positive_proton": {"on": "O", "ωB97M-V_charge_e": 0.397, "B3LYP-D4_bond_length_Å": 0.97}, "ωB97M-V_most_negative_donor's_charge_e": -0.72, "ωB97M-V_levels_eV": {"highest filled": -9.259, "lowest empty": 1.244}, "ωB97M-V_dipole_D": 1.69, "ωB97M-V_SMD_solvation_energy_kJ_per_mol": -39.8, "CCSD_T1_diagnostic": 0.0097, "B3LYP-D4_zero_point_energy_kJ_per_mol": 255.5, "symmetry_number": 1, "searched": {"relaxations by the learned potential": 132, "constitutions ranked by DFT": 2, "forms that DFT began to relax": 4}, "its_clusters_with_outer_waters": [{"hydrogen_bonds_given_to_the_outer_waters": 1, "hydrogen_bonds_taken_from_them": 3, "ωB97M-V_charge_on_them_e": -0.17, "ωB97M-V_chemical_potential_less_that_with_no_outer_waters_kJ_per_mol": 5.1}, {"hydrogen_bonds_given_to_the_outer_waters": 2, "hydrogen_bonds_taken_from_them": 3, "ωB97M-V_charge_on_them_e": -0.16, "ωB97M-V_chemical_potential_less_that_with_no_outer_waters_kJ_per_mol": 7.3}, {"hydrogen_bonds_given_to_the_outer_waters": 1, "hydrogen_bonds_taken_from_them": 2, "ωB97M-V_charge_on_them_e": -0.12, "ωB97M-V_chemical_potential_less_that_with_no_outer_waters_kJ_per_mol": 11.8}]}, {"species": "[Ag(C₂H₇NO)₂]⁺", "spin": "singlet", "coordination_number": 3, "shape": "distorted T-shaped", "opposite_each_other": ["amine N of C₂H₇NO and amine N of C₂H₇NO"], "bonds_to_the_centre": [{"donor": "amine N of C₂H₇NO", "B3LYP-D4_lengths_Å": [2.154, 2.157], "ωB97M-V_bond_orders": [0.28, 0.28]}, {"donor": "alcohol OH of C₂H₇NO", "B3LYP-D4_lengths_Å": [2.933], "ωB97M-V_bond_orders": ["under 0.03"]}], "ωB97M-V_charges_e": {"Ag": 0.64, "C₂H₇NO, on average": 0.18}, "the_ligands'_movable_protons_are_on": {"alcohol O, bound to the centre": 1, "alcohol O": 1}, "most_positive_proton": {"on": "O", "ωB97M-V_charge_e": 0.409, "B3LYP-D4_bond_length_Å": 0.97}, "ωB97M-V_levels_eV": {"highest filled": -9.391, "lowest empty": 0.866}, "ωB97M-V_dipole_D": 6.2, "ωB97M-V_SMD_solvation_energy_kJ_per_mol": -251.5, "CCSD_T1_diagnostic": 0.0114, "B3LYP-D4_zero_point_energy_kJ_per_mol": 529.4, "symmetry_number": 1, "searched": {"relaxations by the learned potential": 220, "constitutions ranked by DFT": 27, "forms that DFT began to relax": 9}, "B3LYP-D4_harmonic_wavenumbers_cm⁻¹": "58 64 71 87 107 115 183 211 227 289 317 338 383 429 475 484 605 618 630 857 860 890 897 1001 1013 1032 1040 1096 1096 1108 1126 1139 1170 1278 1292 1319 1326 1364 1388 1391 1403 1423 1424 1447 1449 1457 1458 1585 1586 3027 3043 3044 3054 3088 3104 3113 3119 3474 3477 3509 3538 3542 3776", "B3LYP-D4_atoms_Å": "Ag 0.000 0.000 0.000; N 1.217 -1.324 -1.191; C 2.265 -0.664 -2.003; C 3.186 0.219 -1.175; O 2.531 1.354 -0.602; H 0.604 -1.866 -1.805; H 1.652 -2.007 -0.564; H 1.770 -0.062 -2.780; H 2.888 -1.421 -2.511; H 4.023 0.549 -1.811; H 3.603 -0.349 -0.330; N -1.201 1.369 1.149; C -0.644 1.864 2.431; C 0.744 2.472 2.289; O 1.761 1.504 2.048; H -1.411 2.168 0.543; H -2.104 0.920 1.326; H -0.605 1.020 3.136; H -1.314 2.630 2.858; H 0.743 3.234 1.489; H 0.982 2.985 3.235; H 2.235 1.956 -1.302; H 2.012 1.498 1.099", "forms_compared_with_outer_waters": {"about": "Each is from its own search, and as DFT left it. Their free energies are by ωB97M-V and the learned potential's vibrations, and are unsure by about 10 kJ/mol. ", "forms": [{"form": "[Ag(C₂H₇NO)₂]⁺", "spin": "singlet", "shape": "T-shaped", "donors": {"amine N of C₂H₇NO": 2, "alcohol OH of C₂H₇NO": 1}, "the_ligands'_movable_protons_are_on": {"alcohol O, bound to the centre": 1, "alcohol O": 1}, "free_energy_kJ_per_mol": 0}, {"form": "[Ag(C₂H₇NO)₂]⁺", "spin": "singlet", "shape": "linear", "donors": {"amine N of C₂H₇NO": 2}, "the_ligands'_movable_protons_are_on": {"alcohol O": 2}, "free_energy_kJ_per_mol": 1}]}, "its_clusters_with_outer_waters": [{"hydrogen_bonds_given_to_the_outer_waters": 5, "hydrogen_bonds_taken_from_them": 3, "ωB97M-V_charge_on_them_e": 0.03, "B3LYP-D4_bonds_to_the_centre_Å": {"amine N of C₂H₇NO": [2.145, 2.15], "alcohol OH of C₂H₇NO": [2.882]}, "ωB97M-V_chemical_potential_less_that_with_no_outer_waters_kJ_per_mol": 5.1}], "the_first_cluster's_B3LYP-D4_atoms_Å": "Ag 0.000 0.000 0.000; N 1.167 -1.417 -1.119; C 2.281 -0.857 -1.913; C 3.177 0.095 -1.133; O 2.499 1.268 -0.674; H 0.522 -1.902 -1.754; H 1.535 -2.108 -0.452; H 1.857 -0.332 -2.781; H 2.920 -1.669 -2.302; H 4.021 0.384 -1.782; H 3.589 -0.399 -0.240; N -0.998 1.526 1.130; C -0.402 1.908 2.428; C 1.027 2.422 2.321; O 1.979 1.415 1.958; H -1.044 2.355 0.522; H -1.966 1.218 1.284; H -0.434 1.037 3.100; H -1.002 2.709 2.895; H 1.084 3.253 1.601; H 1.326 2.808 3.307; H 1.910 1.648 -1.385; H 2.109 1.388 0.976; O 2.514 -2.964 1.087; H 2.176 -2.331 1.766; H 2.236 -3.837 1.401; O -0.648 3.873 -0.775; H -1.308 4.457 -1.179; H 0.070 4.473 -0.443; O 3.621 3.786 -0.494; H 3.339 2.844 -0.474; H 4.354 3.861 0.165; O -0.908 -1.908 -3.294; H -0.733 -0.974 -3.562; H -1.755 -1.875 -2.825; O -0.313 0.649 -4.149; H 0.117 1.316 -3.557; H -1.058 1.114 -4.557; O 2.881 4.282 -3.106; H 3.314 4.178 -2.227; H 3.542 3.987 -3.751; O 5.517 3.902 1.471; H 6.405 3.642 1.184; H 5.199 3.156 2.042; O 4.453 1.903 3.013; H 3.566 1.693 2.627; H 4.945 1.069 2.979; O 0.919 2.434 -2.487; H 1.561 3.096 -2.838; H 0.292 2.951 -1.922; O 1.577 -1.124 2.919; H 0.614 -1.220 2.986; H 1.708 -0.209 2.570; O 1.459 5.358 0.102; H 2.258 4.806 -0.097; H 1.582 6.172 -0.410; O -3.779 0.470 1.689; H -4.375 0.595 0.935; H -3.714 -0.494 1.782"}], "run_times": ["a search by a learned potential (OrbMol-v2, with a cheap continuum), with single points and forces by B3LYP-D4 in C-PCM water in PySCF, 2 runs (21 atoms): 308 to 397 s each on 8 vCPUs (AMD EPYC, Intel Xeon).", "relaxation of the likeliest forms by B3LYP-D4 in C-PCM water, in PySCF, 3 runs (18 to 29 atoms): 443 to 1,130 s each on 8 vCPUs (AMD EPYC, Intel Xeon).", "a search by a learned potential (OrbMol-v2, with a cheap continuum), with single points by B3LYP-D4 in C-PCM water in PySCF, 2 runs (3 to 11 atoms): 18 to 53 s each on 8 vCPUs (AMD EPYC).", "relaxation of the likeliest forms by B3LYP-D4 in C-PCM water, in PySCF, 2 runs (3 to 11 atoms): 17 to 141 s each on 4 vCPUs (AMD EPYC, Intel Xeon).", "vibrations by B3LYP-D4 in C-PCM water, in PySCF, 2 runs (3 to 11 atoms): 5 to 93 s each on 4 vCPUs (AMD EPYC).", "def2-TZVPD single points in PySCF, in four functionals in SMD water, and in ωB97M-V also in C-PCM and a vacuum, 11 runs (3 to 23 atoms): 11 to 613 s each on 4 vCPUs (AMD EPYC, Intel Xeon).", "vibrations by B3LYP-D4 in C-PCM water, in PySCF, 4 runs (15 to 23 atoms): 102 to 457 s each on 16 vCPUs (AMD EPYC, Intel Xeon).", "a search for forms with more bound waters by a learned potential (OrbMol-v2, with a cheap continuum), with single points by B3LYP-D4 in C-PCM water in PySCF, 2 runs (21 to 26 atoms): 49 to 78 s each on 8 vCPUs (AMD EPYC).", "a search of outer waters by a learned potential (OrbMol-v2, with a cheap continuum), 8 runs (47 to 62 atoms): 526 to 1,494 s each on 32 vCPUs (AMD EPYC, Intel Xeon).", "relaxation with outer waters by B3LYP-D4 in C-PCM water, in PySCF, 8 runs (47 to 62 atoms): 538 to 1,388 s each on 16 vCPUs (AMD EPYC, Intel Xeon).", "def2-TZVPD single points in PySCF, in three functionals in SMD water, 6 runs (47 to 57 atoms): 525 to 1,316 s each on 16 vCPUs (AMD EPYC, Intel Xeon).", "vibrations with outer waters by B3LYP-D4 in C-PCM water, in PySCF, 8 runs (47 to 59 atoms): 1,372 to 2,852 s each on 32 vCPUs (AMD EPYC, Intel Xeon).", "a search by a learned potential (OrbMol-v2, with a cheap continuum), with single points and forces by B3LYP-D4 in C-PCM water in PySCF (29 atoms): 635 s on 16 vCPUs (AMD EPYC).", "def2-TZVPD single points in PySCF, in three functionals in SMD water, 2 runs (59 to 62 atoms): 795 to 871 s each on 32 vCPUs (AMD EPYC)."]}